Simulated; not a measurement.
{"series": "Capture at the levels of As_C–C_i in diamond", "what_changes": "the charge", "about": "These values are gathered from the members' own records, and the series may have further members that aren't given here. A pair of members is compared in the methods that have both. The methods disagree on it if two put it in opposite orders, each by more than any stated margin, and it's otherwise too close to tell if one is within that margin. Signs are counted likewise. A percentage is null where the mean size is within the margin. Agreement between methods doesn't show that they're right.", "quantities": [{"quantity": "the level above the valence band, in eV", "methods_and_checks": ["DFT, in supercells of 120 to 224 sites, with the screened hybrid HSE06, r²SCAN with 1/ε∞ of exact exchange (DD-r²SCAN), the middle-range hybrid HISS and plain r²SCAN. Each has its own band edges and its own curves, along the line between the two charges' minima. A small v is a vacancy. HSE06's levels passed their lab check, missing 55 measured ones, mostly in Si, Ge and GaN, by 0.13 eV on average (10% of the gap), while HISS's and r²SCAN's failed it. HSE06's differences within a host missed by 0.14 eV, nearly their own mean size, its only three in oxides were about 0.4 eV too shallow, and no gate oxide or silicon nitride was checked."], "members": [{"member": "(+2/+1)", "note": "Its own record has further notes. It's outside the gap in r²SCAN.", "HSE06": 0.06, "DD-r²SCAN": 0.07, "HISS": 0.23, "r²SCAN": -0.39}, {"member": "(+1/0)", "note": "Its own record has further notes.", "HSE06": 1.35, "DD-r²SCAN": 1.57, "HISS": 1.78, "r²SCAN": 0.93}], "agreement": {"margin": 0.03, "all methods": {"on_each_pair's_order": {"disagree": 0}}, "DD-r²SCAN against HSE06": {"on_each_member's_sign": {"agree": 2, "disagree": 0}, "on_each_pair's_order": {"disagree": 0}, "mean_difference": 0.115, "mean_absolute_difference_as_percent_of_the_mean_size": 16.3, "mean_absolute_difference_in_changes_between_members_as_percent_of_their_mean_size": 16.3}, "HISS against HSE06": {"on_each_member's_sign": {"agree": 2, "disagree": 0}, "on_each_pair's_order": {"disagree": 0}, "mean_difference": 0.3, "mean_absolute_difference_as_percent_of_the_mean_size": 42.6, "mean_absolute_difference_in_changes_between_members_as_percent_of_their_mean_size": 20.2}, "r²SCAN against HSE06": {"on_each_pair's_order": {"disagree": 0}, "mean_difference": -0.435, "mean_absolute_difference_as_percent_of_the_mean_size": 61.7, "mean_absolute_difference_in_changes_between_members_as_percent_of_their_mean_size": 2.3}}}, {"quantity": "the mean of the two charges' relaxation energies, in eV", "methods_and_checks": ["DFT, in supercells of 120 to 224 sites, with the screened hybrid HSE06, r²SCAN with 1/ε∞ of exact exchange (DD-r²SCAN), the middle-range hybrid HISS and plain r²SCAN. Each has its own band edges and its own curves, along the line between the two charges' minima. A small v is a vacancy. These missed their lab check: 20 in HSE06, mostly in GaN, were too large by 0.17 eV on average (53% of their mean), as an offset and not a factor, though changes within a host were good to 28%."], "members": [{"member": "(+2/+1)", "note": "Its own record has further notes.", "HSE06": 0.13, "DD-r²SCAN": 0.13, "HISS": 0.13, "r²SCAN": 0.12}, {"member": "(+1/0)", "note": "Its own record has further notes.", "HSE06": 0.54, "DD-r²SCAN": 0.74, "HISS": 0.82, "r²SCAN": 0.57}], "agreement": {"margin": 0.03, "all methods": {"on_each_member's_sign": {"agree": 2, "disagree": 0}, "on_each_pair's_order": {"disagree": 0}}, "DD-r²SCAN against HSE06": {"on_each_member's_sign": {"agree": 2, "disagree": 0}, "on_each_pair's_order": {"disagree": 0}, "mean_absolute_difference_as_percent_of_the_mean_size": 29.9, "mean_absolute_difference_in_changes_between_members_as_percent_of_their_mean_size": 48.8}, "HISS against HSE06": {"on_each_member's_sign": {"agree": 2, "disagree": 0}, "on_each_pair's_order": {"disagree": 0}, "mean_difference": 0.14, "mean_absolute_difference_as_percent_of_the_mean_size": 41.8, "mean_absolute_difference_in_changes_between_members_as_percent_of_their_mean_size": 68.3}, "r²SCAN against HSE06": {"on_each_member's_sign": {"agree": 2, "disagree": 0}, "on_each_pair's_order": {"disagree": 0}, "mean_difference": 0.01, "mean_absolute_difference_as_percent_of_the_mean_size": 6.0, "mean_absolute_difference_in_changes_between_members_as_percent_of_their_mean_size": 9.8}}}, {"quantity": "the classical barrier to capturing a hole, in eV, where the level is in the gap and the curves give one under 2.5", "methods_and_checks": ["DFT, in supercells of 120 to 224 sites, with the screened hybrid HSE06, r²SCAN with 1/ε∞ of exact exchange (DD-r²SCAN), the middle-range hybrid HISS and plain r²SCAN. Each has its own band edges and its own curves, along the line between the two charges' minima. A small v is a vacancy. These missed their lab check: half of 16 in HSE06 were 0.12 to 2.3 eV where the measured activation energy is under 0.09, so a high one doesn't show that the real capture is slow."], "members": [{"member": "(+2/+1)", "note": "Its own record has further notes.", "HSE06": 0.01, "DD-r²SCAN": 0.01, "HISS": 0.02}, {"member": "(+1/0)", "note": "Its own record has further notes. HSE06's and r²SCAN's rest on an extended curve."}]}]}